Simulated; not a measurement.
{"formula": "Ca5Pd4Au", "space_group": "P4/mmm", "property": "plasma frequency and Fermi velocity", "method": {"name": "r²SCAN", "program": "The DFT code and BoltzTraP2 26.3.1", "known_error": "In our tests on 28 metals, its plasma frequencies missed the measured ones by 13% in the median and were mostly too high, most of all in the magnets Fe and FeSn, at 1.7 and 2.6 times the measured."}, "notes": ["BoltzTraP2 interpolated the bands from 1600 irreducible k-points. The sums over the Fermi surface are at 300 K, without spin–orbit coupling. The plasma frequency is Drude's, unscreened. All electrons are taken to have one mean free path λ, which isn't calculated. Correlations that make electrons heavier are left out."], "structure": {"cell": {"a": 3.521, "c": 17.65}, "sites": [["Ca", "1a", 0, 0, 0], ["Ca", "2g", 0, 0, 0.1967], ["Ca", "2g", 0, 0, 0.3938], ["Pd", "2h", 0.5, 0.5, 0.0986], ["Pd", "2h", 0.5, 0.5, 0.2954], ["Au", "1d", 0.5, 0.5, 0.5]], "relaxed_in": "r²SCAN", "starting_structure": "a calculated one from the Alexandria database"}, "values": {"plasma_frequency_eV": 4.6, "rms_fermi_velocity_1e5_m_per_s": 6.86, "resistivity_times_mean_free_path_1e-16_ohm_m2": 18.6, "lowest_plasma_frequency_eV": 4.38, "highest_plasma_frequency_eV": 4.71, "resistivity_times_mean_free_path_along_best_axis_1e-16_ohm_m2": 17.5, "resistivity_times_mean_free_path_along_worst_axis_1e-16_ohm_m2": 21.2}, "ground_state": {"method": "r²SCAN", "program": "dft", "energy_above_hull_meV_per_atom": 19, "magnetic_order": "none"}, "notes_on_the_results": {"notes": ["The plasma frequency is 4.71 eV in the ab plane and 4.38 along c, with a root mean square of 4.60. On their own k-mesh, these sums have 0.38 states per eV and atom at the Fermi level.", "The resistivity times λ is 17.5 × 10⁻¹⁶ Ω m² in the ab plane and 21.2 along c, with a harmonic mean of 18.6."]}, "run_times": {"this_property": ["r²SCAN single point with band energies (10 atoms, 256 k-points, bands at 56 k-points): 22 s on 4 vCPUs (AMD EPYC).", "r²SCAN single point with band energies, 9 runs (10 atoms, 256 k-points): from 12 s (bands at 264 k-points) to 23 s (bands at 800 k-points) on 16 vCPUs (AMD EPYC), summing to 2.8 min.", "BoltzTraP2, band interpolation and Boltzmann transport, 5 runs (10 atoms): from 12 s (8 bands, 264 irreducible k-points) to 26 s (8 bands, 1,600 irreducible k-points) on 4 vCPUs (AMD EPYC), summing to 83 s.", "Together these used 51 vCPU-minutes."]}}